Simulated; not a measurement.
{"formula": "Bi2O2Se", "space_group": "C2/c", "property": "point defect", "of": {"defect": "Bi on Se's site"}, "method": {"name": "DD-RSH-CAM supercell at one k-point, with the atoms held where r²SCAN+rVV10 left them after a search in PBEsol, and corrected for its size", "program": "VASP 6.6.1, with our DFT code for the band gap and the permittivities, and pydefect 0.10.1 for the correction"}, "notes": ["Charges from +3 to −1 were calculated, in a supercell of 50 atoms whose images lie 9.7 Å apart. There, at one mean-value k-point, away from Γ, VASP relaxed 16 defect structures with PBEsol, and then, with r²SCAN+rVV10, the best at each charge that the defect held. A relaxation stops, often at its first step in the second functional, once it is predicted to gain under 4 meV more in the first or 8 meV in the second, and that gain is counted. One that runs out of steps may have up to 50 meV left. The size correction (after Kumagai and Oba) uses a static permittivity of 26 to 99 by axis.", "VASP then ran DD-RSH-CAM on four of the defect's structures and on the perfect cell, with the atoms held. Those are the states that were stable in r²SCAN or might become so, and the hybrid hasn't tested any other charge. The valence-band top is the perfect cell's highest level, moved by r²SCAN's step from its k-point to the true top, and the gap of 1.6 eV is DD-RSH-CAM's by our DFT code. These values leave out spin–orbit coupling, which narrows the ground state's gap by 0.18 eV. DD-RSH-CAM's share of exact exchange falls from 100% at short range to 10% at long range, which is the inverse of the crystal's electronic permittivity, and is half way between at 0.4 Å.", "In our tests on nine oxides of Zn, Cd or main-group metals, DD-RSH-CAM's gap was always wider than the measured one, by 0.7 eV on average. So this gap may be too wide, and levels may lie nearer one edge or both than is given.", "The remaining notes are on the crystal's structure and ground state.", "Without spin–orbit coupling, the gap in r²SCAN+rVV10 of a compound of Pb, Bi or Po can be far wider than the real one, as it is in PbTe and Bi₂Te₃.", "With spin–orbit coupling a gap in r²SCAN+rVV10 is usually too narrow, so it needn't be nearer the real one than the gap without."], "caution": "Some of these results are doubtful; see the notes after them.", "structure": {"cell": {"a": 9.985, "b": 6.789, "c": 6.963, "beta": 123.51}, "sites": [["Bi", "8f", 0.1355, 0.1845, 0.1679], ["O", "8f", 0.1146, 0.0965, 0.4808], ["Se", "4e", 0, 0.576, 0.25]], "relaxed_in": "r²SCAN+rVV10", "starting_structure": "a calculated one from the Alexandria database"}, "values": {"host_band_gap_eV": 1.65, "stable_charges": [3, 1, -1], "further_charges_may_be_stable": true, "transition_levels": [{"charges": "+3/+1", "above_valence_band_eV": 1.29, "below_conduction_band_eV": 0.36}, {"charges": "+1/-1", "above_valence_band_eV": 1.31, "below_conduction_band_eV": 0.34}]}, "ground_state": {"method": "r²SCAN+rVV10", "program": "our DFT code", "energy_above_hull_meV_per_atom": 127, "magnetic_order": "none"}, "repeats": [{"of": "the study of a defect in DD-RSH-CAM", "report": ["Our DFT code repeated one DD-RSH-CAM run for each charge that counts, on the structure that was picked from VASP's runs, with its own PAW files. Counting from the valence-band top, it has (+3/+1) at 1.24 eV (1.29 eV); (+1/−1) at 1.34 eV (1.31 eV). VASP's values are in brackets. The gap, the step from the supercell's k-point to the true valence-band top and the permittivity weren't repeated. Our DFT code's orbitals weren't examined, so VASP's runs decide which states count."], "run_times": {"this_calculation": ["Our DFT code, DD-RSH-CAM single point, 5 runs (50 atoms, 1 k-point): from 3.5 min to 7.9 min (charged cell) on 16 vCPUs (Intel Xeon), summing to 26 min.", "pydefect, finite-size charge corrections, 3 runs: 2 s each on 4 vCPUs (AMD EPYC), summing to 6 s.", "Our DFT code, r²SCAN+rVV10 single point with band energies (10 atoms, 100 k-points, bands at 26 k-points): 17 s on 4 vCPUs (Intel Xeon).", "Together these used 7.1 vCPU-hours."]}}], "notes_on_the_results": {"notes": ["As the Fermi level rises through the gap, the defect's charge goes from +3 to +1, then −1. (+3/+1) lies 1.29 eV above the valence-band top and 0.36 eV below the conduction-band bottom. It takes more than one electron at once (negative U), and there the charge +2 lies 0.34 eV higher by a hydrogen-like estimate. (+1/−1) lies 1.31 eV above the valence-band top and 0.34 eV below the conduction-band bottom. It takes more than one electron at once (negative U), and there the charge 0 lies 0.22 eV higher.", "Counting from the valence-band top, the study from r²SCAN+rVV10's energies, in HSE06's gap of 1.6 eV, has (+3/+1) at 1.16 eV; (+1/−1) at 1.23 eV. That puts (+3/+1) 0.45 eV and (+1/−1) 0.38 eV below HSE06's conduction-band bottom.", "At a charge of −1, it has 6 Bi at 3.07 to 3.45 Å, 6 O at 3.46 to 3.62 Å and 2 Se at 3.69 Å, where Se had 6 Bi at 2.93 to 3.44 Å, 6 O at 3.43 to 3.53 Å and 2 Se at 3.63 Å. At a charge of +1, it has 2 Se at 2.87 to 3.48 Å, 6 Bi at 3.12 to 3.53 Å and 6 O at 3.27 to 3.63 Å, where Se had 6 Bi at 2.93 to 3.44 Å, 6 O at 3.43 to 3.53 Å and 1 Se at 3.63 Å, and lies 0.4 Å off the site. At a charge of +3, it has 4 O at 2.17 to 3.57 Å, 1 Se at 2.80 Å and 3 Bi at 2.99 to 3.62 Å, where Se had 6 Bi at 2.93 to 3.44 Å and 6 O at 3.43 to 3.53 Å (of which 3 Bi are now 3.54 to 4.25 Å away and 3 O are now 3.88 to 4.57 Å away), and lies 1.2 Å off the site, and one Bi atom has moved 1.3 Å away from the defect's site.", "At a charge of +3, DD-RSH-CAM leaves a force of 0.8 eV/Å, net of any in the perfect cell, on an atom, so that state might gain up to some tenths of an eV by relaxing.", "No charge more positive than +3 was calculated, though it may reach one, so a level may be missing. Only the nearest neighbours are listed, so longer bonds may be left out.", "The remaining notes are on the crystal's structure and ground state.", "The crystal lies 127 meV per atom above another structure of this formula, one from the Materials Project in space group I4/mmm."], "on_the_method": {"known_error": "This sort of defect wasn't checked systematically, but donors' levels deeper than 0.1 eV were 0.4 eV from measured ones on average, and anion vacancies' 0.2 eV."}}, "run_times": {"this_property": ["Our DFT code, r²SCAN DFPT permittivity and Born charges with their ground state (10 atoms, 80 k-points, further k-points of its own for the field's response): 47 s on 16 vCPUs (AMD EPYC).", "Our DFT code, RPA@r²SCAN dielectric matrix at one q-point with its ground state (10 atoms, 4 k-points, 821 empty bands, 150 eV screening cutoff): 12 s on 16 vCPUs (AMD EPYC).", "Our DFT code, DD-RSH-CAM single point (10 atoms, 80 k-points): 70 s on 16 vCPUs (AMD EPYC).", "Our DFT code, DD-RSH-CAM's screened stand-in single point with band energies (10 atoms, 80 k-points, bands at 8 k-points): 2.5 min on 16 vCPUs (AMD EPYC).", "Our DFT code, r²SCAN single point, 2 runs (10 atoms): 6 s (48 k-points) and 16 s (6×6×6 k-mesh) on 4 vCPUs (AMD EPYC).", "Our DFT code, r²SCAN single point with band energies, 3 runs (10 atoms, 48 k-points): from 7 s (bands at 48 k-points) to 12 s (bands at 98 k-points) on 4 vCPUs (AMD EPYC), summing to 26 s.", "Our DFT code, HSE06 single point with band energies (10 atoms, 80 k-points, bands at 8 k-points): 2.4 min on 16 vCPUs (AMD EPYC).", "Our DFT code, r²SCAN single point with band energies (10 atoms, 100 k-points, bands at 4 k-points): 19 s on 4 vCPUs (AMD EPYC).", "Our DFT code, r²SCAN DFPT Γ-point phonons, permittivity and Born charges with their ground state (10 atoms, 80 k-points, further k-points of its own for the field's response): 72 s on 16 vCPUs (AMD EPYC).", "pydefect, finite-size charge corrections, 19 runs: 2 to 4 s each on 4 vCPUs, summing to 42 s.", "Its runs, timed or not, include those on the perfect crystal, and the semilocal search for the defect's structures."]}}